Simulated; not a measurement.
{"formula": "Ba2AlZrS5", "space_group": "Cmc2_1", "property": "phonon spectrum", "method": {"name": "harmonic phonons by finite displacements in r²SCAN+rVV10", "program": "Our DFT code for the forces and phonopy 4.13 for the interpolation, with our own scripts for the force constants and sums", "known_error": "In our tests of r²SCAN, 11 of 136 crystals with a measured structure had an imaginary mode, and in 7 crystals whose lowest mode was at 20i to 73i cm⁻¹, VASP's lay within 9 cm⁻¹ of it."}, "notes": ["The force constants are from frozen waves at 6 distinct wavevectors, on a superlattice that is at least 7 Å across.", "The electrons are smeared by 0.15 eV, which weakens any anomaly that comes from the Fermi surface.", "The zone's boundary is listed only where a wave doubles the cell.", "The k-points can move a metal's low modes far: in our tests a denser mesh raised one by half in one metal, and made a large imaginary one real in another.", "The spectrum is that of this magnetic state, and weak moments that the real metal lacks could hide an instability.", "The dispersion's lines are in the reciprocal axes of the conventional cell, and run from Γ up to the wave that doubles the primitive cell. A point with * is interpolated, which is least sure for the lowest branches, and can make a real mode imaginary. On a superlattice under 10 Å across, a low mode with * can be off by half or more, as one was in our test of HfVGe.", "A negative frequency is an imaginary one.", "Wavevectors q are in the reciprocal axes of the conventional cell. After ≡ comes the shortest equivalent one."], "caution": "Some of these results are doubtful; see the notes after them.", "structure": {"cell": {"a": 3.906, "b": 17.693, "c": 12.892}, "sites": [["Ba", "4a", 0, 0.1209, 0], ["Ba", "4a", 0, 0.1353, 0.3692], ["Al", "4a", 0, 0.4411, 0.2559], ["Zr", "4a", 0, 0.2063, 0.6621], ["S", "4a", 0, 0.0475, 0.659], ["S", "4a", 0, 0.2965, 0.0304], ["S", "4a", 0, 0.3158, 0.3051], ["S", "4a", 0, 0.3457, 0.6813], ["S", "4a", 0, 0.5007, 0.4048]], "relaxed_in": "r²SCAN+rVV10", "starting_structure": "a calculated one from the Alexandria database"}, "values": {"has_imaginary_modes": true, "most_imaginary_frequency_cm-1": -105, "most_imaginary_at": "q = (1/2, 1/2, 1/2)", "highest_frequency_cm-1": 505, "optical_frequencies_at_gamma_cm-1": [45, 54, 56, 68, 74, 78, 81, 81, 84, 85, 94, 97, 101, 107, 120, 123, 128, 130, 136, 150, 153, 181, 182, 189, 190, 194, 196, 209, 210, 216, 217, 229, 231, 234, 241, 265, 268, 269, 269, 294, 295, 313, 315, 317, 322, 357, 358, 388, 391, 492, 504], "frequencies_at_zone_boundary_cm-1": {"q = (1/2, 1/2, 1/2)": [-105, -105, 56, 56, 68, 68, 78, 78, 91, 91, 101, 101, 113, 113, 122, 122, 127, 127, 154, 154, 166, 166, 177, 177, 179, 179, 182, 182, 213, 213, 220, 220, 222, 222, 231, 231, 248, 248, 256, 256, 261, 261, 285, 285, 290, 290, 334, 334, 368, 368, 382, 382, 473, 473], "q = (1/2, 1/2, 0)": [-104, -104, 56, 57, 68, 69, 77, 78, 91, 91, 98, 101, 113, 114, 121, 122, 123, 134, 151, 154, 164, 167, 175, 178, 179, 179, 182, 183, 212, 216, 219, 221, 222, 222, 230, 231, 247, 248, 256, 256, 260, 261, 285, 285, 290, 292, 333, 335, 368, 368, 380, 383, 473, 473], "q = (1, 0, 0) ≡ (0, 1, 0)": [24, 48, 49, 49, 51, 52, 68, 72, 74, 76, 78, 79, 84, 92, 94, 105, 112, 113, 126, 126, 131, 135, 148, 148, 182, 185, 188, 190, 195, 197, 207, 208, 215, 217, 227, 230, 235, 235, 267, 268, 269, 269, 287, 303, 311, 315, 316, 321, 357, 358, 392, 403, 492, 505], "q = (0, 0, 1/2)": [27, 27, 41, 41, 50, 50, 67, 67, 72, 72, 79, 79, 93, 93, 104, 104, 110, 110, 126, 126, 133, 133, 151, 151, 182, 182, 190, 190, 195, 195, 209, 209, 216, 216, 229, 229, 238, 238, 269, 269, 269, 269, 294, 294, 313, 313, 320, 320, 358, 358, 389, 389, 499, 499], "q = (1, 0, 1/2) ≡ (0, 1, 1/2)": [36, 36, 54, 54, 60, 60, 62, 62, 67, 67, 83, 83, 92, 92, 96, 96, 114, 114, 123, 123, 133, 133, 148, 148, 183, 183, 189, 189, 196, 196, 208, 208, 216, 216, 229, 229, 234, 234, 269, 269, 269, 269, 293, 293, 314, 314, 319, 319, 358, 358, 396, 396, 499, 499]}, "dispersion_cm-1": {"(ζ, 0, 0)": {"ζ = 0": [0, 0, 0, 45, 54, 56, 68, 73, 78, 81, 81, 84, 85, 94, 97, 101, 107, 120, 123, 128, 130, 136, 150, 153, 181, 183, 189, 190, 194, 196, 209, 210, 216, 217, 229, 231, 234, 241, 265, 269, 269, 269, 294, 295, 313, 315, 317, 322, 357, 358, 388, 391, 492, 504], "ζ = 1/2*": [-104, -104, 56, 56, 68, 69, 77, 78, 91, 91, 99, 101, 112, 113, 121, 122, 123, 134, 151, 155, 165, 168, 175, 178, 179, 180, 182, 183, 211, 216, 219, 221, 222, 222, 230, 231, 247, 248, 256, 256, 261, 261, 285, 285, 290, 291, 334, 335, 368, 368, 380, 383, 473, 473], "ζ = 1": [24, 48, 49, 49, 51, 52, 68, 72, 74, 76, 78, 79, 84, 92, 94, 105, 112, 113, 126, 126, 131, 135, 148, 148, 182, 185, 188, 190, 195, 197, 207, 208, 215, 217, 227, 230, 235, 235, 267, 268, 269, 269, 287, 303, 311, 315, 316, 321, 357, 358, 392, 403, 492, 505]}, "(0, ζ, 0)": {"ζ = 0": [0, 0, 0, 45, 54, 56, 68, 73, 78, 81, 81, 84, 85, 94, 97, 101, 107, 120, 123, 128, 130, 136, 150, 153, 181, 183, 189, 190, 194, 196, 209, 210, 216, 217, 229, 231, 234, 241, 265, 269, 269, 269, 294, 295, 313, 315, 317, 322, 357, 358, 388, 391, 492, 504], "ζ = 1/2*": [18, 26, 35, 44, 53, 58, 67, 70, 76, 78, 80, 83, 88, 95, 96, 99, 107, 119, 123, 128, 130, 135, 148, 151, 181, 185, 189, 190, 194, 197, 208, 208, 216, 217, 229, 230, 234, 239, 266, 269, 269, 269, 289, 301, 312, 314, 316, 322, 357, 358, 389, 398, 492, 504], "ζ = 1": [24, 48, 49, 49, 51, 52, 68, 72, 74, 76, 78, 79, 84, 92, 94, 105, 112, 113, 126, 126, 131, 135, 148, 148, 182, 185, 188, 190, 195, 197, 207, 208, 215, 217, 227, 230, 235, 235, 267, 268, 269, 269, 287, 303, 311, 315, 316, 321, 357, 358, 392, 403, 492, 505]}, "(0, 0, ζ)": {"ζ = 0": [0, 0, 0, 45, 54, 56, 68, 73, 78, 81, 81, 84, 85, 94, 97, 101, 107, 120, 123, 128, 130, 136, 150, 153, 181, 183, 189, 190, 194, 196, 209, 210, 216, 217, 229, 231, 234, 241, 265, 269, 269, 269, 294, 295, 313, 315, 317, 322, 357, 358, 388, 391, 492, 504], "ζ = 1/4*": [14, 21, 27, 39, 57, 58, 61, 73, 75, 75, 79, 83, 87, 96, 100, 102, 107, 116, 124, 127, 131, 135, 150, 152, 182, 182, 189, 190, 194, 196, 209, 210, 216, 217, 229, 230, 235, 240, 267, 269, 269, 269, 293, 295, 312, 314, 318, 322, 357, 358, 388, 390, 494, 502], "ζ = 1/2": [27, 27, 41, 41, 50, 50, 67, 67, 72, 72, 79, 79, 93, 93, 104, 104, 110, 110, 126, 126, 133, 133, 151, 151, 182, 182, 190, 190, 195, 195, 209, 209, 216, 216, 229, 229, 238, 238, 269, 269, 269, 269, 294, 294, 313, 313, 320, 320, 358, 358, 389, 389, 499, 499]}}, "density_of_states": {"bin_width_cm-1": 40, "percent_of_modes": [1, 13, 15, 10, 12, 16, 9, 10, 2, 7, 0, 1, 2], "percent_imaginary": 2.4}, "mean_frequency_cm-1": null, "zero_point_energy_meV_per_atom": null, "vibrational_entropy_J_per_K_mol_atoms": null, "isochoric_heat_capacity_J_per_K_mol_atoms": null}, "ground_state": {"method": "r²SCAN+rVV10", "program": "our DFT code", "energy_above_hull_meV_per_atom": 73, "magnetic_order": "ferromagnetic", "kind_of_order_is_decided_in_this_method": false}, "notes_on_the_results": {"notes": ["The imaginary modes weren't calculated again with more k-points, although too few can make one where the bands are steep.", "There are imaginary modes at 2 of the 6 wavevectors that were calculated. The lowest calculated mode is 105i cm⁻¹ at q = (1/2, 1/2, 1/2). It has 77% of its kinetic energy on Zr and 19% on S. Zr moves furthest. So in r²SCAN the crystal would distort at 0 K, but that functional can invent such a mode in a magnetic metal. In our test it gave a stable ferromagnet (hcp Co) a mode of about 250i cm⁻¹ in two codes, where PBEsol has a real one at 266 cm⁻¹.", "The sums over the modes don't count as values, since they need every mode to be real. With every imaginary mode, which is 2.4% of all, taken as a real one of the same size, the sums over the zone give a mean frequency of 198 cm⁻¹, a zero-point energy of 36.9 meV per atom, and at 298 K an entropy of 31.7 and a heat capacity of 22.7 J/(K·mol of atoms). The lowest gap in the spectrum runs from 274 to 285 cm⁻¹.", "The forces are those of its calculated ferromagnetic order at 0 K.", "The remaining notes are on the crystal's structure and ground state.", "The magnetic order is undecided, since the lowest states are too close to rank with confidence. DFT often gives a metal weak moments that the real one lacks, so this one's may not be real."]}, "run_times": {"this_property": ["Our DFT code, r²SCAN+rVV10 single point, 145 runs (spin-polarised): from 26 s (18 atoms, 128 k-points) to 4.0 min (36 atoms, 64 k-points) on 16 vCPUs, summing to 3.9 h.", "phonopy, phonon spectrum and thermal properties from given force constants (18 atoms): 2 s on 4 vCPUs (AMD EPYC).", "phonopy, phonon density of states from given force constants (18 atoms): 2 s on 4 vCPUs (AMD EPYC).", "phonopy, phonon dispersion from given force constants (18 atoms): 2 s on 4 vCPUs (AMD EPYC).", "Together these used 62 vCPU-hours."]}}